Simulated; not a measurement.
{"formula": "RbMg3CdSb3", "space_group": "Pmm2", "property": "relaxed structure and formation energy", "method": {"name": "r²SCAN+rVV10", "program": "dft"}, "notes": ["A learned potential took the relaxation's first steps, and DFT finished it. No distortion of lower symmetry was looked for, except any that an order of spins or orbitals brings, so the crystal may be unstable against one.", "The values with spin–orbit coupling rest on a further run, with no atom moved. All the others leave it out.", "The hull is built from a list of measured and predicted phases of these elements, in the same method. Most of those were relaxed by a learned potential and then loosely by DFT, which in a few left the potential's cell as it was.", "A label such as Mg1 counts that element's sites, in the structure's order.", "The formation energy is relative to bcc Rb, hcp Mg, hcp Cd and rhombohedral Sb.", "Our list of phases has no other structure of this formula, so none was compared.", "Without spin–orbit coupling, a narrow gap in r²SCAN+rVV10 of a compound of Sb, Te, Hg or Tl can be too wide as well as too narrow.", "With spin–orbit coupling a gap in r²SCAN+rVV10 is usually too narrow, so it needn't be nearer the real one than the gap without."], "structure": {"cell": {"a": 4.671, "b": 4.698, "c": 11.192}, "sites": [["Rb", "1a", 0, 0, 0], ["Mg", "1b", 0, 0.5, 0.3343], ["Mg", "1c", 0.5, 0, 0.3339], ["Mg", "1c", 0.5, 0, 0.6615], ["Cd", "1b", 0, 0.5, 0.6626], ["Sb", "1a", 0, 0, 0.4947], ["Sb", "1d", 0.5, 0.5, 0.1953], ["Sb", "1d", 0.5, 0.5, 0.8058]], "relaxed_in": "r²SCAN+rVV10", "before_relaxation": {"source": "a calculated one from the Open Quantum Materials Database", "space_group": "Pmm2", "cell": {"a": 4.715, "b": 4.74, "c": 11.341}, "sites": [["Rb", "1a", 0, 0, 0], ["Mg", "1b", 0, 0.5, 0.3336], ["Mg", "1c", 0.5, 0, 0.3339], ["Mg", "1c", 0.5, 0, 0.6609], ["Cd", "1b", 0, 0.5, 0.6622], ["Sb", "1a", 0, 0, 0.4936], ["Sb", "1d", 0.5, 0.5, 0.1942], ["Sb", "1d", 0.5, 0.5, 0.8063]]}}, "values": {"formation_energy_eV_per_atom": -0.521, "energy_above_hull_meV_per_atom": 0, "cohesive_energy_eV_per_atom": 2.52, "band_gap_eV": 1.01, "gap_is_direct": false, "least_direct_gap_eV": 1.05, "density_g_per_cm3": 4.3, "volume_Å3_per_atom": 30.7, "magnetic_order": "none", "formation_energy_with_spin_orbit_eV_per_atom": -0.52, "band_gap_with_spin_orbit_eV": 0.88, "least_direct_gap_with_spin_orbit_eV": 0.89, "dimensions_of_bonding": 3, "is_polar": true, "nearest_neighbours_Å": {"Mg–Sb": 2.81, "Cd–Sb": 2.83, "Rb–Sb": 3.96}, "neighbours": {"Rb": "8 Sb (4 at 3.96 and 4 at 3.97 Å), 6 Mg (2 at 4.41, 2 at 4.42 and 2 at 4.45 Å), 2 Cd at 4.45 Å and 4 Rb (2 at 4.67 and 2 at 4.70 Å)", "Mg1": "4 Sb (2 at 2.81 and 2 at 2.96 Å), 4 Mg at 3.31 Å and 1 Cd at 3.67 Å", "Mg2": "4 Sb (2 at 2.82 and 2 at 2.95 Å), 5 Mg (4 at 3.31 and 1 at 3.67 Å) and 2 Rb at 4.41 Å", "Mg3": "4 Sb (2 at 2.85 and 2 at 2.99 Å), 4 Cd at 3.31 Å and 1 Mg at 3.67 Å", "Cd": "4 Sb (2 at 2.83 and 2 at 3.01 Å) and 5 Mg (4 at 3.31 and 1 at 3.67 Å)", "Sb1": "6 Mg (2 at 2.95, 2 at 2.96 and 2 at 2.99 Å) and 2 Cd at 3.01 Å", "Sb2": "4 Mg (2 at 2.81 and 2 at 2.82 Å) and 4 Rb at 3.97 Å", "Sb3": "2 Cd at 2.83 Å, 2 Mg at 2.85 Å and 4 Rb at 3.96 Å"}, "lowest_mixture_of_other_formulas": [{"formula": "RbMg2Cd2Sb3", "space_group": "Pmmm", "share_of_atoms": 0.5, "formation_energy_eV_per_atom": -0.437, "structure_is_from": "OQMD"}, {"formula": "Rb2Mg5Sb4", "space_group": "Cmcm", "share_of_atoms": 0.344, "formation_energy_eV_per_atom": -0.656, "structure_is_by_analogy": true}, {"formula": "Mg3Sb2", "space_group": "Ia-3", "share_of_atoms": 0.156, "formation_energy_eV_per_atom": -0.492, "structure_is_from": "the Materials Project"}], "energy_above_that_mixture_meV_per_atom": 0}, "notes_on_the_results": {"notes": ["The Mg₃Sb₂ in the mixture lies 7 meV per atom below its usual form, which is in space group P-3m1 (COD 1539534).", "The relaxed crystal is itself among the listed phases, one from OQMD.", "No moments survive from a start with parallel spins.", "The band gap is indirect, from a point near k = (0.08, 0.09, 0) to Γ. At their nearest, the two edges' k-points lie 0.16 Å⁻¹ apart. The least direct gap lies at Γ. Here k is in the reciprocal axes of the conventional cell."], "on_the_method": {"known_error": "On compounds with a large volume per atom in our tests, it missed measured formation enthalpies by 0.06 eV per atom and volumes by 1.7% on average. Its competing phases and elements may have used any of our builds. Put on one zero, their energies agreed within 0.13 meV per atom in nine of ten, but about one magnetic run in fifty ended in another state."}}, "run_times": {"relaxation_and_ground_state": ["The learned potential PET-MAD, first guess at the structure, which DFT may not use (8 atoms): 10 s on 4 vCPUs (AMD EPYC).", "r²SCAN+rVV10 single point, 3 runs (8 atoms): from 14 s (36 k-points) to 24 s (168 k-points) on 4 vCPUs (Intel Xeon), summing to 59 s.", "r²SCAN+rVV10 relaxation (8 atoms, 36 k-points, 5 steps): 25 s on 4 vCPUs (Intel Xeon).", "r²SCAN+rVV10 single point with band energies (8 atoms, 36 k-points, bands at 78 k-points): 11 s on 16 vCPUs (Intel Xeon).", "r²SCAN+rVV10 single point with band energies, 4 runs (8 atoms, 36 k-points): from 9 s (bands at 7 k-points) to 31 s (bands at 19 k-points) on 4 vCPUs, summing to 71 s.", "r²SCAN+rVV10+SOC single point with band energies, 2 runs (8 atoms, 36 k-points): 14 s (with a search for the band edges over many further k-points) and 18 s (bands at 12 k-points) on 16 vCPUs (Intel Xeon).", "Together these used 22 vCPU-minutes."]}}